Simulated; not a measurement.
{"formula": "ScHf5C6", "space_group": "C2/m", "property": "Bader charges", "method": {"name": "r²SCAN, with Bader's analysis of the density", "program": "our DFT code", "known_error": "In our tests on over 100 crystals, our DFT code's and VASP's mean charges of an element differed by 0.01 e in the median, and by about 0.3 e at most, in perchlorates, where our DFT code's match a calculation with all the electrons."}, "notes": ["A Bader charge is not an oxidation state: in a salt it's usually smaller, and in an alloy it also counts how the atoms share the space.", "Our own script averages the atoms' charges, and gives any maximum of the density on a bond between two like atoms of a non-metal or metalloid to those atoms.", "Electrons between the atoms, as in an electride, count as an atom's unless the density has a maximum there.", "The values leave out spin–orbit coupling."], "structure": {"cell": {"a": 5.687, "b": 9.848, "c": 5.685, "beta": 109.49}, "sites": [["Sc", "2a", 0, 0, 0], ["Hf", "2d", 0, 0.5, 0.5], ["Hf", "4g", 0, 0.3329, 0], ["Hf", "4h", 0, 0.1658, 0.5], ["C", "4i", 0.253, 0, 0.7473], ["C", "8j", 0.2475, 0.3314, 0.7482]], "relaxed_in": "r²SCAN", "starting_structure": "a calculated one from the Alexandria database"}, "values": {"mean_charges_e": {"Sc": 1.73, "Hf": 2.06, "C": -2.0}, "mean_basin_volumes_Å3": {"Sc": 9.0, "Hf": 11.2, "C": 14.2}}, "ground_state": {"method": "r²SCAN", "program": "our DFT code", "energy_above_hull_meV_per_atom": 21, "magnetic_order": "none"}, "run_times": {"this_property": ["Our DFT code, r²SCAN single point with Bader charges (12 atoms, 576 k-points): 15 s on 16 vCPUs (AMD EPYC)."]}}